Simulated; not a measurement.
{"step": "SiH2Cl2* → SiHCl2* + H*", "covered_by": "F*, 21 in the cell, or 15.4 a nm²", "face": "C54-TiSi₂(111)", "about": "Part of a network of reactions for the thermal atomic layer deposition of TiSi2 on itself. The slab was cut from the crystal at rev-vdW-DF2's lattice (a = 4.805, b = 8.267, c = 8.541 Å), and is 6.9 Å thick, with its lowest 42% of atoms held and Si outermost. In rev-vdW-DF2 it had the lowest surface energy of 26 endings of 9 low-index faces that aren't polar, each in its smallest cell, at chemical potentials midway between those of the film's equilibria with its two neighbouring solids. In rev-vdW-DF2's tests of this slab with Cl, CO and an adatom, a finer k-mesh than the energies' moved an energy of adsorption by up to 0.01 eV (1.1%), a wider cell (where the site was the same) by 0.006 eV (0.5%), and more held layers by 0.04 eV (3.5%), where the percentages are of those energies' mean size. The film is taken to be this form of the crystal, though it may grow in another, or be amorphous.", "method": "Plane-wave PAW DFT in our DFT code. rev-vdW-DF2 made the structures and vibrations, from starts that learned potentials proposed, and r²SCAN+rVV10, optB88-vdW and RPBE are single points on those structures. optB88-vdW is close kin to rev-vdW-DF2, so their agreement shows little. RPBE has no dispersion, so it binds large fragments too weakly, to the slab and to each other. A star marks what is adsorbed. Energies are electronic, with no zero-point energy unless they say so. PET-MAD ran with D3 dispersion. The slab is Ti24Si48, with its lowest 30 atoms held, in a cell of 1.36 nm² by 25 Å, with a dipole correction. Its k-mesh is 2×2 shifted for structures and 3×3 for energies, which are extrapolated from a Gaussian smearing of 0.2 eV. Each energy had a search for lower electronic states. rev-vdW-DF2's also tested for a magnet, and the other methods have spin only where it found one. In a bond or a structure the slab's atoms are marked (s) and the layer's (l), and z is from the slab's highest atom under the layer alone. Atoms count as bonded within 1.22 times the sum of their covalent radii plus 0.1 Å, and hollows of different stacking aren't told apart. Wavenumbers are with the slab held still, so by the reduced mass the stretch of a bond to one of its atoms is too low, by up to about half where that atom is much the lighter. The layer is held still too, so the stretch of a heavy atom's bond to one of its light atoms can be several times too low. The layer's copies are spectators, and whatever the equation names is added to them. Every structure has that same count, which stay whole on the slab but are arranged anew, and its energy is taken against the layer alone, as its own search arranged it, which needn't be the lowest way. What is added can squeeze the spectators into the rest of a small cell, which can cost more than on a wide face at this coverage. Only a metal atom that is added, bare or in a complex, may bond to spectators, and not if one of its ligands is their like. Any other bond to one counts as another species, and so as another step. Whether such a layer would form, or last at a process's temperature, isn't tested here. Each reactant and product is at its lowest found, in a cell of its own with the whole layer. But SiH2Cl2* was sought by landing the free molecule, so a lower form may lie behind a barrier. A path may pass through such a form, and the values still count from the given one.", "the_layer_alone_in_rev-vdW-DF2": {"copies_by_their_bonds": {"F to 1 Si and 1 Ti": 11, "F to 1 Si": 9, "F to 2 Ti": 1}, "it_rebuilds_the_face": "It moves atoms of the slab by up to about 1.7 Å."}, "search": "The learned potential PET-MAD began 18 scans and 40 guesses with the bonds half made, tried tops in 112 further arrangements of the spectators, and refined the lowest. Another search began from a low pose of SiH2Cl2* that DFT had relaxed. DFT tried only the lowest few paths, and a lower one may exist. Moves between sites, of the spectators too, are taken to be faster than the step.", "known_errors": ["Against 15 barriers of small molecules on Ru, Rh, Ir and NiAl, derived from measurements (three are those of functionals that match molecular beams, one of them RPBE), the mean absolute error was 0.41 eV (46% of the mean size) in rev-vdW-DF2, 0.50 (55%) in r²SCAN+rVV10, 0.35 (39%) in optB88-vdW and 0.16 (18%) in RPBE. On average rev-vdW-DF2 put the 7 from the gas 0.56 eV (77%) too low, the 5 splittings on the surface 0.29 eV (31%) too low and the 3 recombinations 0.28 eV (22%) too high. In rev-vdW-DF2, 29 differences between them of over 0.2 eV (0.87 on average) were 58% off, and 86% had the right sign. So rev-vdW-DF2 missed our pass mark (0.2 eV and 25%, with differences under 50% off and 85% right in sign). RPBE met it. Trends between faces are barely tested. No measured case had a halogen, a precursor or a large ligand, or was on Mo or a silicide.", "That check is of clean faces. Among spectators only two values were checked, water's binding among O on Ru and CO's barrier to burning among O on Rh (with 0.44 of a layer, against the measured 0.5), and the mean absolute error was 0.18 eV (20% of the mean size) in rev-vdW-DF2, 0.33 (37%) in r²SCAN+rVV10, 0.18 (21%) in optB88-vdW and 0.27 (30%) in RPBE. These are too few for a pass.", "A lower arrangement may exist. A fragment that is no step's reactant has seldom had such a start.", "Of 161 random states and tops on covered faces, a search twice as long from another seed found one lower by over 0.1 eV for 29 (18%), by 1.12 eV at most, and only a higher one for 25. It found one for 1 of the 2 that had none.", "In 14 random cases with no spin in the narrower cells, VASP's r²SCAN+rVV10 gave the saddles' heights over their two ends within 0.008 eV of this program's on average (1.0% of their mean size), and 0.04 eV at worst."], "outcome": "The top is a saddle that was converged on DFT's forces, with a negative curvature along its mode. DFT relaxations from its two sides gave the structures before and after it. Those could stop at 0.05 eV/Å, so either may be a shelf and no true minimum.", "top_above_the_reactants_eV": {"covered": {"rev-vdW-DF2": 1.46, "r²SCAN+rVV10": 1.41, "optB88-vdW": 1.5, "RPBE": 2.18, "range": "0.77 eV, 47% of their mean size (0.09 eV without RPBE)"}}, "top_above_the_free_molecule_eV": {"covered": {"rev-vdW-DF2": 1.11, "r²SCAN+rVV10": 1.02, "optB88-vdW": 1.0, "RPBE": 2.36, "range": "1.36 eV, 99% of their mean size (0.11 eV without RPBE)", "signs": "agree"}}, "rates": {"about": "By transition-state theory, at kT/h over the highest in free energy of the top and the two sides, with no tunnelling, diffusion or count of equivalent paths. Where two fragments meet, a constant is per site, and is to be multiplied by both coverages. The adsorbate's atoms vibrate harmonically on a rigid slab, with imaginary modes and those under 50 cm⁻¹ raised to that, which understates the entropy of what is loosely bound. They leave out the layer's own vibrations and the entropy of its arrangements. The products apart have no energy here, so no rise to them is counted.", "°C": [200, 300, 400], "forward": {"rev-vdW-DF2_zero_point_change_to_the_top_eV": -0.06, "rev-vdW-DF2_prefactor_over_the_top_at_300_°C_per_s": "6.8e+11", "log10_rate_constant_per_s": {"rev-vdW-DF2": [-3.1, -0.5, 1.4], "r²SCAN+rVV10": [-2.6, 0.0, 1.8], "optB88-vdW": [-3.5, -0.8, 1.1], "RPBE": [-10.7, -6.8, -4.0], "range": [8.1, 6.8, 5.8], "range_without_RPBE": [0.9, 0.8, 0.7]}}, "from_the_gas": {"about": "Of an ideal gas that is trapped at every collision, and then either leaves or takes this step, on 15 sites a nm². It assumes a free way to where the path begins, which may be a ready hole in the layer, so the real chance may be orders of magnitude lower.", "collisions_per_site_and_s_at_10_Pa": [8000.0, 7300.0, 6700.0], "log10_chance_per_collision_if_the_way_in_is_free": {"rev-vdW-DF2": [-15.7, -13.5, -11.9], "r²SCAN+rVV10": [-14.7, -12.7, -11.2], "optB88-vdW": [-14.5, -12.5, -11.1], "RPBE": [-29.0, -24.5, -21.3], "range": [14.5, 12.0, 10.2], "range_without_RPBE": [1.2, 1.0, 0.8]}}}, "in_rev-vdW-DF2": {"apart": {"SiH2Cl2*": "it lies clear of the slab", "H*": "H to 1 Si"}, "along_the_path": {"before": {"eV_against_the_top_on_the_structures_mesh": -1.45, "parting_Si2–H3_Å": 1.49, "bonded": "it lies clear of the slab"}, "top": {"eV_against_the_top_on_the_structures_mesh": 0.0, "parting_Si2–H3_Å": 2.09, "bonded": "Si to 1 Si; H to 1 Si and 1 Ti"}, "after": {"eV_against_the_top_on_the_structures_mesh": -0.95, "parting_Si2–H3_Å": 3.08, "bonded": "Si to 1 Si; H to 1 Si and 2 Ti"}}, "at_the_top": {"bonds_to_the_slab_Å": {"Si2–Si(s)": [2.91], "H3–Si(s)": [1.54], "H3–Ti(s)": [2.07]}, "own_bonds_Å": {"Cl1–Si2": 2.06, "Si2–H4": 1.48, "Si2–Cl5": 2.05}, "bader_charge_e": -0.38, "bader_charges_e": {"Cl1": -0.69, "Si2": 2.21, "H3": -0.64, "H4": -0.57, "Cl5": -0.68}, "work_function_eV": {"the_layer_alone": 6.02, "with_it": 5.87}, "wavenumbers_cm-1": "593i 51 57 76 97 112 191 230 475 511 568 715 829 1915 2216", "to_the_nearest_spectators_Å": ["H3–F(l) 2.12", "Si2–F(l) 2.86", "Si2–F(l) 2.88"], "structure_Å": "Cl1 0.00 0.00 2.12; Si2 1.79 0.21 1.14; H3 1.87 -0.70 -0.74; H4 2.53 -0.99 1.57; Cl5 2.87 1.84 1.77; Si(s) 1.51 0.41 -1.75; Ti(s) 2.73 -1.95 -2.14; F(l) 1.71 -2.78 -0.34; F(l) 0.19 2.49 0.51; F(l) 3.83 -1.30 -0.23"}}, "notes": ["On the clean face's lowest proposed path DFT found no saddle, as it only falls towards the products, so there is no top to compare.", "SiH2Cl2* is bound differently on the clean face (Si to 2 Si and 1 Ti; H to 1 Si and 1 Ti), so the two faces' values are of unlike states.", "In RPBE the reactant lies above the free molecule at this structure, so barriers and rates from that state mean little there."], "doubts": ["Some of these results are doubtful; see the notes after them."], "notes_on_the_results": {"doubts": ["SiH2Cl2*, with the layer, moves an atom of the slab by about 2.08 Å, so it doesn't simply lie on the face as that was cut.", "In rev-vdW-DF2 2 of 5 starts of SiH2Cl2* on the clean face didn't stay as they were. The lowest of those became SiHCl2* + H*, 0.19 eV below the given state, which may be short-lived.", "H*, with the layer, moves an atom of the slab by about 2.27 Å, so it doesn't simply lie on the face as that was cut.", "In rev-vdW-DF2 1 of 5 starts of H* didn't stay as they were. The lowest of those moved an atom of the surface by 2.5 Å, 0.01 eV below the given state, which may be short-lived.", "The top, with the layer, moves an atom of the slab by about 2.16 Å, so it doesn't simply lie on the face as that was cut.", "The top is taken against the reactant's rearranged layer too."]}, "run_times": ["a search for a fragment's layers with the learned potential PET-MAD (102 atoms): 4,499 s on 16 vCPUs (AMD EPYC).", "anneals by molecular dynamics, and relaxations with a learned potential, and not DFT (93 atoms): 82 s on one shared H100.", "relaxations with a learned potential, and not DFT (93 atoms): 4 s on one shared H100.", "rev-vdW-DF2 relaxation of a slab in our DFT code, 5 runs (93 atoms): 66 to 136 s each on 16 vCPUs (AMD EPYC, Intel Xeon).", "rev-vdW-DF2 single point on a slab in our DFT code, with a search for lower electronic states, 6 runs (93 to 98 atoms): 19 to 568 s each on 16 vCPUs (AMD EPYC, Intel Xeon).", "a search for a fragment's poses with the learned potential PET-MAD (77 atoms): 497 s on 16 vCPUs (AMD EPYC).", "a search for a step's saddles with the learned potential PET-MAD, 3 runs (77 to 98 atoms): 532 to 2,943 s each on 16 vCPUs (AMD EPYC).", "a search for a fragment's poses among spectators with the learned potential PET-MAD (98 atoms): 1,515 s on 16 vCPUs (Intel Xeon).", "rev-vdW-DF2 search for a saddle and its ends in our DFT code, with the learned potential PET-MAD choosing the steps, 2 runs (98 atoms): 726 to 1,520 s each on 16 vCPUs (AMD EPYC).", "r²SCAN+rVV10 single point on a slab in our DFT code, with a search for lower electronic states, 3 runs (93 to 98 atoms): 124 to 376 s each on 16 vCPUs (AMD EPYC, Intel Xeon).", "optB88-vdW single point on a slab in our DFT code, with a search for lower electronic states, 3 runs (93 to 98 atoms): 48 to 135 s each on 16 vCPUs (AMD EPYC, Intel Xeon).", "RPBE single point on a slab in our DFT code, with a search for lower electronic states, 3 runs (93 to 98 atoms): 33 to 82 s each on 16 vCPUs (AMD EPYC, Intel Xeon).", "rev-vdW-DF2 force constants of an adsorbate by finite differences in our DFT code (98 atoms): 376 s on 16 vCPUs (AMD EPYC)."]}